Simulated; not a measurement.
{"formula": "Y2NpO6", "space_group": "P4_2/mnm", "property": "magnetic ground state among collinear orders", "method": {"name": "r²SCAN", "program": "dft", "known_error": "On compounds of Ce, Yb and the actinides in our tests, it told rightly whether a magnet has a net moment or is an antiferromagnet in 29 of 41, and gave moments to 30 of 43 that have no magnetic order."}, "notes": ["The moments are spins alone, and a site's is that within a sphere whose radius is about 0.4 of its atom's shortest bond.", "A label such as O1 counts that element's sites, in the structure's order.", "The values with spin–orbit coupling rest on a further run, with no atom moved and the spins started along c. All the others leave it out. A small change in an actinide's spin doesn't show that the coupling matters little.", "A partly filled 5f shell has several states in r²SCAN, and a calculation can end in one that is up to 0.1 eV per atom above the lowest, with another gap and another ranking of the magnetic orders.", "The moments on neptunium are the spins alone, without the orbital moment, which opposes the spin and is usually as large or larger. The real moments on neptunium, and their order, may be quite different, or they may vanish.", "r²SCAN puts the filled 5f levels of neptunium too high and the empty ones too low, so the real gap may be much wider than r²SCAN's, as it was by 1.5 to 2 eV in our tests of three dioxides.", "With spin–orbit coupling a gap in r²SCAN is usually too narrow, so it needn't be nearer the real one than the gap without."], "caution": "Some of these results are doubtful; see the notes after them.", "structure": {"cell": {"a": 5.045, "c": 10.355}, "sites": [["Y", "4e", 0, 0, 0.3338], ["Np", "2a", 0, 0, 0], ["O", "4f", 0.2906, 0.2906, 0], ["O", "8j", 0.3149, 0.3149, 0.3456]], "relaxed_in": "r²SCAN", "starting_structure": "a calculated one from the Alexandria database"}, "values": {"magnetic_order": "ferromagnetic", "kind_of_order_is_decided_in_this_method": false, "net_moment_μB_per_formula_unit": 1.0, "magnetisation_T": 0.088, "site_moments_μB": {"Np": 1.03, "O1": -0.04, "O2": -0.04}, "with_spin_orbit": {"sizes_of_spin_moments_μB": {"Np": 0.95}, "net_spin_moment_μB_per_formula_unit": 0.95}, "without_it_on_the_same_k_points": {"sizes_of_spin_moments_μB": {"Np": 1.03}, "net_spin_moment_μB_per_formula_unit": 1.0}, "list_of_orders": [{"order": "spins opposed in half of the Np–Np pairs at 5.04 Å and half at 6.29 Å", "energy_meV_per_magnetic_atom": -0.3}, {"order": "parallel spins", "energy_meV_per_magnetic_atom": 0}, {"order": "spins opposed in none of the Np–Np pairs at 5.04 Å and half at 6.29 Å", "energy_meV_per_magnetic_atom": 0.1}, {"order": "spins opposed in all of the Np–Np pairs at 5.04 Å and half at 6.29 Å", "energy_meV_per_magnetic_atom": 0.1}]}, "ground_state": {"method": "r²SCAN", "program": "dft", "energy_above_hull_meV_per_atom": 0}, "notes_on_the_results": {"notes": ["By their coarse meshes of k-points, the list's energies can be several meV off.", "The lowest orders that were compared lie within 1 meV per magnetic atom of each other, so in this method the crystal would order only below about 10 K, if at all, unless other pairs of spins couple more strongly.", "The magnetic order is undecided, since the lowest states are too close to rank with confidence. One of them has opposed spins and no net moment, and the values are for another.", "No state is clearly lower than this one, of those found from six collinear starts. The list's distances and energies, per Np, are from rougher runs with fewer k-points, on the structure relaxed from parallel spins. With the full k-points, and relaxed only where that promised a gain, the best other state lies 0.3 meV per Np lower. That is so slight that parallel spins are shown by convention. The list leaves out further states, from +0.2 up."]}}